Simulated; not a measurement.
{"formula": "TaCl3", "space_group": "C2/m", "property": "relaxed structure and ground state", "method": {"name": "optB86b-vdW", "program": "VASP 6.6.1", "in_general": "The crystal is relaxed with density functional theory in VASP, a plane-wave PAW code, using optB86b-vdW, a nonlocal van der Waals functional, with spin. DFT starts from a learned potential's guess (PET-MAD or PET-OMat) where that lies near the starting structure, and from the starting structure too where the guess goes far. A few collinear magnetic orders are tried wherever a moment survives, and the relaxation keeps the starting symmetry unless such an order lowers it. All this is at 0 K, for perfectly ordered crystals, without zero-point energy, spin–orbit coupling or a Hubbard U. VASP gives the energies, forces and stresses, and our own optimiser moves the atoms and the cell, with the stress corrected for the finite cutoff.", "caveats": ["We have no measured structure of TaCl₃. This layered one is hypothetical, and may not be the solid that was measured."]}, "structure": {"cell": {"a": 6.138, "b": 9.807, "c": 6.364, "beta": 106.45}, "sites": [["Ta", "4g", 0, 0.1344, 0], ["Cl", "4i", 0.2592, 0, 0.2785], ["Cl", "8j", 0.2374, 0.332, 0.2228]], "relaxed_in": "optB86b-vdW", "starting_structure": "a calculated one from the Alexandria database", "before_relaxation": {"space_group": "C2/m", "cell": {"a": 6.27, "b": 9.908, "c": 7.111, "beta": 105.27}, "sites": [["Ta", "4g", 0, 0.1333, 0], ["Cl", "4i", 0.2424, 0, 0.2536], ["Cl", "8j", 0.2338, 0.3306, 0.1957]]}}, "values": {"volume_Å3_per_atom": 22.96, "density_g_per_cm3": 5.19, "formation_energy_eV_per_atom": -1.388, "band_gap_eV": 0.23, "least_direct_gap_eV": 0.32, "magnetic_order": "none"}, "notes_on_the_results": {"notes": ["Relaxed TaCl₃: space group C2/m, 8 atoms in the primitive cell, 22.96 Å³ per atom, 5.19 g/cm³", "Neighbours: Ta has 6 Cl (2 at 2.41, 2 at 2.45 and 2 at 2.59 Å) and 1 Ta at 2.64 Å [TaCl₆ octahedron, angles 82 to 114°]. Cl1 has 2 Ta at 2.41 Å (66° apart). Cl2 has 2 Ta at 2.45 and 2.59 Å (98° apart).", "The strongest bonds, judged by their lengths, form layers, and the shortest contact between those is Cl–Cl at 3.46 Å.", "DFT ends in this structure both from the starting structure and from a learned potential's guess.", "Formation energy: −1.388 eV per atom, from bcc Ta (space group Im-3m) and Cl₂ molecules.", "Magnetism: no moments. No lower state came from starting with parallel or opposed spins.", "Band gap (optB86b-vdW): 0.23 eV, indirect, from the zone-boundary point k = (0, 1, 0) to a point near k = (0.76, 0, −0.38). The least direct gap is 0.32 eV, at the zone-boundary point k = (0, 1, 0). Here k is in the reciprocal axes of the conventional cell."]}, "run_times": {"this_calculation": ["The learned potential PET-MAD, first guess at the structure, which DFT may not use (8 atoms): 10 s on 4 vCPUs (AMD EPYC).", "VASP, optB86b-vdW single point, 6 runs (8 atoms): from 26 s (48 k-points, light settings) to 71 s (128 k-points) on 16 vCPUs, summing to 4.6 min.", "The learned potential PET-OMat, finite-difference Hessian to precondition DFT's relaxation, 4 runs (8 atoms): 9 to 10 s each on 4 vCPUs (AMD EPYC), summing to 38 s.", "VASP, optB86b-vdW relaxation, 4 runs (8 atoms): from 62 s (24 k-points, 3 steps) to 3.9 min (60 k-points, 6 steps) on 16 vCPUs, summing to 10 min.", "VASP, optB86b-vdW single point with band energies (8 atoms, 5×5×5 k-mesh, bands at 231 k-points): 3.0 min on 16 vCPUs (AMD EPYC).", "Together these used 4.8 vCPU-hours."]}}